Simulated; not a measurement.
{"material": "amorphous La₀.₉Ti₀.₁O₀.₉₄N₀.₄ on 4H-SiC", "family": "amorphous insulators on GaN and silicon carbide", "design": {"channel": "4H-SiC", "host": "La", "guest": "Ti", "share": 0.1, "nitrogen": 0.3}, "what": "one periodic stack of amorphous La₀.₉Ti₀.₁O₀.₉₄N₀.₄ and 4H-SiC(0001), with two interfaces", "formula": "La35Ti4C120H24N19O44Si120", "method": "Quenched from the melt with the learned potential PET-MAD, and partly relaxed in r²SCAN with the channel's inner planes held. The barriers use this stack's line-up, HSE06 edges for the channel, and dielectric-dependent PBE0 edges for the vibrating glass. The channel is two mirrored halves, whose backs are capped with hydrogen and face each other across a gap.", "check_against_measurements": {"summary": "Barriers for holes were compared with 18 photoemission values from three groups, mostly of simple oxides on GaN. A change of insulator within one group's values was 0.63 eV off, against 1.03 eV for predicting no change, but among the metal oxides alone it was hardly better than predicting no change. Barriers for electrons failed the same check (1.6 eV off, no better than no change), and oxynitrides, the interface's own dipole and the other properties are unchecked.", "properties": {"barrier for holes": {"bar": "missed, with an error in a change of 0.63 eV, where 0.5 was allowed and predicting no change gives 1.03", "least_change_taken_as_resolved": "0.65 eV"}}, "failed": {"barrier for electrons": "an error in a change of 1.63 eV, against a bar of 0.50 and 1.60 for predicting no change"}}, "known_limit": "Against 12 measured cases on GaN and SiC, ten of this method's conduction edges were within about 0.8 eV, as often high as low. MgO's was about 3 eV too low, and that of an oxide of Al and Ti 1.5 eV too high. So a change in the barrier for electrons between insulators was no better than predicting none.", "caveats": ["By our own rule, a cell is partly crystallised if its cations' strongest Bragg peak is over half a perfect crystal's. Glassy ones have 0.15 to 0.4 of it, and some lie between.", "The hybrid's gaps of these glasses can miss those of real films by about 2 eV either way. Silica's is 9.9 eV against a measured 8.9 (Afanas'ev and Stesmans, 2000), and MgO's barriers on GaN are 2.3 eV for holes and 0.1 for electrons, against a measured 1.2 and 2.8 (Supardan and colleagues, 2019)."], "quench_ps": 13.8, "partly_crystallised": false, "strongest_bragg_peak_of_the_cations": 0.486, "barriers_ev": {"electrons": 0.368, "holes": -0.309}, "r2scan_gap_at_one_k_point_ev": 0.176, "largest_force_left_ev_angstrom": 0.076, "structure_from_learned_potential": {"lattice_angstrom": [[9.228, 5.328, 0.0], [-9.228, 5.328, 0.0], [0.0, 0.0, 48.086]], "sites_fractional": [["Si", 0.9986, 0.5051, 0.571], ["Si", 0.168, 0.8375, 0.5713], ["Si", 0.9998, 0.0032, 0.5702], ["Si", 0.1666, 0.3338, 0.5721], ["Si", 0.3374, 0.6733, 0.5718], ["Si", 0.3382, 0.168, 0.569], ["Si", 0.4981, 0.5007, 0.5617], ["Si", 0.6649, 0.8353, 0.5681], ["Si", 0.5003, 0.0031, 0.5704], ["Si", 0.6702, 0.3428, 0.5707], ["Si", 0.8242, 0.6722, 0.5734], ["Si", 0.832, 0.1693, 0.5727], ["C", 0.1688, 0.6702, 0.558], ["C", 0.3334, 0.0003, 0.5563], ["C", 0.169, 0.1695, 0.5573], ["C", 0.33, 0.5026, 0.5574], ["C", 0.4997, 0.8368, 0.5565], ["C", 0.5019, 0.3354, 0.5554], ["C", 0.6643, 0.6698, 0.5554], ["C", 0.8332, 0.0037, 0.5572], ["C", 0.6676, 0.1718, 0.558], ["C", 0.8338, 0.5084, 0.5575], ["C", 0.9982, 0.8345, 0.5584], ["C", 0.9999, 0.3353, 0.5585], ["Si", 0.1671, 0.6676, 0.5183], ["Si", 0.3328, 0.9993, 0.5175], ["Si", 0.1665, 0.1669, 0.5179], ["Si", 0.3316, 0.5004, 0.5172], ["Si", 0.4998, 0.834, 0.5174], ["Si", 0.5007, 0.3331, 0.5164], ["Si", 0.6673, 0.6676, 0.5164], ["Si", 0.8328, 0.0006, 0.5178], ["Si", 0.6675, 0.1679, 0.5183], ["Si", 0.8338, 0.5019, 0.5183], ["Si", 0.9997, 0.8328, 0.5185], ["Si", 0.9994, 0.3331, 0.5186], ["C", 0.1667, 0.5, 0.5046], ["C", 0.3333, 0.8333, 0.5046], ["C", 0.1667, 1.0, 0.5046], ["C", 0.3333, 0.3333, 0.5046], ["C", 0.5, 0.6667, 0.5046], ["C", 0.5, 0.1667, 0.5046], ["C", 0.6667, 0.5, 0.5046], ["C", 0.8333, 0.8333, 0.5046], ["C", 0.6667, 1.0, 0.5046], ["C", 0.8333, 0.3333, 0.5046], ["C", 0.0, 0.6667, 0.5046], ["C", 0.0, 0.1667, 0.5046], ["Si", 0.1667, 0.5, 0.4652], ["Si", 0.3333, 0.8333, 0.4652], ["Si", 0.1667, 1.0, 0.4652], ["Si", 0.3333, 0.3333, 0.4652], ["Si", 0.5, 0.6667, 0.4652], ["Si", 0.5, 0.1667, 0.4652], ["Si", 0.6667, 0.5, 0.4652], ["Si", 0.8333, 0.8333, 0.4652], ["Si", 0.6667, 1.0, 0.4652], ["Si", 0.8333, 0.3333, 0.4652], ["Si", 0.0, 0.6667, 0.4652], ["Si", 0.0, 0.1667, 0.4652], ["C", 0.1667, 0.6667, 0.4521], ["C", 0.3333, 0.0, 0.4521], ["C", 0.1667, 0.1667, 0.4521], ["C", 0.3333, 0.5, 0.4521], ["C", 0.5, 0.8333, 0.4521], ["C", 0.5, 0.3333, 0.4521], ["C", 0.6667, 0.6667, 0.4521], ["C", 0.8333, 0.0, 0.4521], ["C", 0.6667, 0.1667, 0.4521], ["C", 0.8333, 0.5, 0.4521], ["C", 0.0, 0.8333, 0.4521], ["C", 0.0, 0.3333, 0.4521], ["Si", 0.1667, 0.6667, 0.4128], ["Si", 0.3333, 0.0, 0.4128], ["Si", 0.1667, 0.1667, 0.4128], ["Si", 0.3333, 0.5, 0.4128], ["Si", 0.5, 0.8333, 0.4128], ["Si", 0.5, 0.3333, 0.4128], ["Si", 0.6667, 0.6667, 0.4128], ["Si", 0.8333, 0.0, 0.4128], ["Si", 0.6667, 0.1667, 0.4128], ["Si", 0.8333, 0.5, 0.4128], ["Si", 0.0, 0.8333, 0.4128], ["Si", 0.0, 0.3333, 0.4128], ["C", 1.0, 0.5, 0.3998], ["C", 0.1667, 0.8333, 0.3998], ["C", 0.0, 0.0, 0.3998], ["C", 0.1667, 0.3333, 0.3998], ["C", 0.3333, 0.6667, 0.3998], ["C", 0.3333, 0.1667, 0.3998], ["C", 0.5, 0.5, 0.3998], ["C", 0.6667, 0.8333, 0.3998], ["C", 0.5, 1.0, 0.3998], ["C", 0.6667, 0.3333, 0.3998], ["C", 0.8333, 0.6667, 0.3998], ["C", 0.8333, 0.1667, 0.3998], ["Si", 1.0, 0.5, 0.3605], ["Si", 0.1667, 0.8333, 0.3605], ["Si", 0.0, 0.0, 0.3605], ["Si", 0.1667, 0.3333, 0.3605], ["Si", 0.3333, 0.6667, 0.3605], ["Si", 0.3333, 0.1667, 0.3605], ["Si", 0.5, 0.5, 0.3605], ["Si", 0.6667, 0.8333, 0.3605], ["Si", 0.5, 1.0, 0.3605], ["Si", 0.6667, 0.3333, 0.3605], ["Si", 0.8333, 0.6667, 0.3605], ["Si", 0.8333, 0.1667, 0.3605], ["C", 0.1667, 0.6667, 0.3473], ["C", 0.3333, 0.0, 0.3473], ["C", 0.1667, 0.1667, 0.3473], ["C", 0.3333, 0.5, 0.3473], ["C", 0.5, 0.8333, 0.3473], ["C", 0.5, 0.3333, 0.3473], ["C", 0.6667, 0.6667, 0.3473], ["C", 0.8333, 0.0, 0.3473], ["C", 0.6667, 0.1667, 0.3473], ["C", 0.8333, 0.5, 0.3473], ["C", 0.0, 0.8333, 0.3473], ["C", 0.0, 0.3333, 0.3473], ["H", 0.1667, 0.6667, 0.3251], ["H", 0.3333, 0.0, 0.3251], ["H", 0.1667, 0.1667, 0.3251], ["H", 0.3333, 0.5, 0.3251], ["H", 0.5, 0.8333, 0.3251], ["H", 0.5, 0.3333, 0.3251], ["H", 0.6667, 0.6667, 0.3251], ["H", 0.8333, 0.0, 0.3251], ["H", 0.6667, 0.1667, 0.3251], ["H", 0.8333, 0.5, 0.3251], ["H", 0.0, 0.8333, 0.3251], ["H", 0.0, 0.3333, 0.3251], ["Si", 0.0074, 0.5045, 0.9962], ["Si", 0.1679, 0.838, 1.0], ["Si", 0.9938, 0.9969, 0.9993], ["Si", 0.1673, 0.3315, 0.9988], ["Si", 0.341, 0.6608, 0.9995], ["Si", 0.3368, 0.1676, 0.996], ["Si", 0.5097, 0.5002, 0.0006], ["Si", 0.6676, 0.8341, 0.0052], ["Si", 0.5005, 0.9952, 0.997], ["Si", 0.6696, 0.3336, 0.9992], ["Si", 0.8367, 0.6683, 0.0051], ["Si", 0.8345, 0.1694, 0.9998], ["C", 0.1726, 0.6691, 0.0115], ["C", 0.3367, 0.0021, 0.0119], ["C", 0.1657, 0.163, 0.0114], ["C", 0.3372, 0.495, 0.0131], ["C", 0.4992, 0.8312, 0.0139], ["C", 0.5026, 0.3313, 0.0127], ["C", 0.6702, 0.6682, 0.0149], ["C", 0.8346, 0.0032, 0.0141], ["C", 0.6663, 0.1653, 0.0123], ["C", 0.8375, 0.5001, 0.0127], ["C", 0.0017, 0.8363, 0.0141], ["C", 0.0024, 0.3362, 0.0122], ["Si", 0.1679, 0.6668, 0.0514], ["Si", 0.3346, 0.001, 0.0513], ["Si", 0.1669, 0.166, 0.0513], ["Si", 0.3334, 0.4985, 0.0521], ["Si", 0.4993, 0.8334, 0.0527], ["Si", 0.4996, 0.3318, 0.0518], ["Si", 0.6668, 0.6667, 0.0538], ["Si", 0.8339, 0.0012, 0.053], ["Si", 0.6659, 0.1662, 0.0517], ["Si", 0.8344, 0.4995, 0.0523], ["Si", 0.0008, 0.8344, 0.0531], ["Si", 0.0006, 0.3344, 0.0516], ["C", 0.1667, 0.5, 0.0653], ["C", 0.3333, 0.8333, 0.0653], ["C", 0.1667, 1.0, 0.0653], ["C", 0.3333, 0.3333, 0.0653], ["C", 0.5, 0.6667, 0.0653], ["C", 0.5, 0.1667, 0.0653], ["C", 0.6667, 0.5, 0.0653], ["C", 0.8333, 0.8333, 0.0653], ["C", 0.6667, 1.0, 0.0653], ["C", 0.8333, 0.3333, 0.0653], ["C", 0.0, 0.6667, 0.0653], ["C", 0.0, 0.1667, 0.0653], ["Si", 0.1667, 0.5, 0.1047], ["Si", 0.3333, 0.8333, 0.1047], ["Si", 0.1667, 1.0, 0.1047], ["Si", 0.3333, 0.3333, 0.1047], ["Si", 0.5, 0.6667, 0.1047], ["Si", 0.5, 0.1667, 0.1047], ["Si", 0.6667, 0.5, 0.1047], ["Si", 0.8333, 0.8333, 0.1047], ["Si", 0.6667, 1.0, 0.1047], ["Si", 0.8333, 0.3333, 0.1047], ["Si", 0.0, 0.6667, 0.1047], ["Si", 0.0, 0.1667, 0.1047], ["C", 0.1667, 0.6667, 0.1178], ["C", 0.3333, 0.0, 0.1178], ["C", 0.1667, 0.1667, 0.1178], ["C", 0.3333, 0.5, 0.1178], ["C", 0.5, 0.8333, 0.1178], ["C", 0.5, 0.3333, 0.1178], ["C", 0.6667, 0.6667, 0.1178], ["C", 0.8333, 0.0, 0.1178], ["C", 0.6667, 0.1667, 0.1178], ["C", 0.8333, 0.5, 0.1178], ["C", 0.0, 0.8333, 0.1178], ["C", 0.0, 0.3333, 0.1178], ["Si", 0.1667, 0.6667, 0.1571], ["Si", 0.3333, 0.0, 0.1571], ["Si", 0.1667, 0.1667, 0.1571], ["Si", 0.3333, 0.5, 0.1571], ["Si", 0.5, 0.8333, 0.1571], ["Si", 0.5, 0.3333, 0.1571], ["Si", 0.6667, 0.6667, 0.1571], ["Si", 0.8333, 0.0, 0.1571], ["Si", 0.6667, 0.1667, 0.1571], ["Si", 0.8333, 0.5, 0.1571], ["Si", 0.0, 0.8333, 0.1571], ["Si", 0.0, 0.3333, 0.1571], ["C", 1.0, 0.5, 0.1701], ["C", 0.1667, 0.8333, 0.1701], ["C", 0.0, 0.0, 0.1701], ["C", 0.1667, 0.3333, 0.1701], ["C", 0.3333, 0.6667, 0.1701], ["C", 0.3333, 0.1667, 0.1701], ["C", 0.5, 0.5, 0.1701], ["C", 0.6667, 0.8333, 0.1701], ["C", 0.5, 1.0, 0.1701], ["C", 0.6667, 0.3333, 0.1701], ["C", 0.8333, 0.6667, 0.1701], ["C", 0.8333, 0.1667, 0.1701], ["Si", 1.0, 0.5, 0.2094], ["Si", 0.1667, 0.8333, 0.2094], ["Si", 0.0, 0.0, 0.2094], ["Si", 0.1667, 0.3333, 0.2094], ["Si", 0.3333, 0.6667, 0.2094], ["Si", 0.3333, 0.1667, 0.2094], ["Si", 0.5, 0.5, 0.2094], ["Si", 0.6667, 0.8333, 0.2094], ["Si", 0.5, 1.0, 0.2094], ["Si", 0.6667, 0.3333, 0.2094], ["Si", 0.8333, 0.6667, 0.2094], ["Si", 0.8333, 0.1667, 0.2094], ["C", 0.1667, 0.6667, 0.2226], ["C", 0.3333, 0.0, 0.2226], ["C", 0.1667, 0.1667, 0.2226], ["C", 0.3333, 0.5, 0.2226], ["C", 0.5, 0.8333, 0.2226], ["C", 0.5, 0.3333, 0.2226], ["C", 0.6667, 0.6667, 0.2226], ["C", 0.8333, 0.0, 0.2226], ["C", 0.6667, 0.1667, 0.2226], ["C", 0.8333, 0.5, 0.2226], ["C", 0.0, 0.8333, 0.2226], ["C", 0.0, 0.3333, 0.2226], ["H", 0.1667, 0.6667, 0.2448], ["H", 0.3333, 0.0, 0.2448], ["H", 0.1667, 0.1667, 0.2448], ["H", 0.3333, 0.5, 0.2448], ["H", 0.5, 0.8333, 0.2448], ["H", 0.5, 0.3333, 0.2448], ["H", 0.6667, 0.6667, 0.2448], ["H", 0.8333, 0.0, 0.2448], ["H", 0.6667, 0.1667, 0.2448], ["H", 0.8333, 0.5, 0.2448], ["H", 0.0, 0.8333, 0.2448], ["H", 0.0, 0.3333, 0.2448], ["La", 0.3795, 0.7093, 0.6864], ["N", 0.1858, 0.6824, 0.6527], ["La", 0.6924, 0.0897, 0.7046], ["N", 0.8211, 0.4446, 0.9013], ["O", 0.3055, 0.1435, 0.8452], ["O", 0.3915, 0.31, 0.7557], ["La", 0.0713, 0.9645, 0.8227], ["O", 0.136, 0.2231, 0.9104], ["N", 0.7868, 0.6809, 0.6077], ["O", 0.446, 0.2946, 0.9039], ["La", 0.1963, 0.918, 0.6952], ["La", 0.0625, 0.4187, 0.7337], ["N", 0.0919, 0.4482, 0.7849], ["N", 0.5027, 0.9765, 0.962], ["La", 0.2622, 0.7539, 0.9389], ["La", 0.5246, 0.5194, 0.6248], ["N", 0.4327, 0.9449, 0.6611], ["O", 0.96, 0.9734, 0.9657], ["N", 0.9352, 0.1308, 0.7254], ["La", 0.3781, 0.4285, 0.936], ["N", 0.0599, 0.3681, 0.8453], ["La", 0.5821, 0.9827, 0.79], ["O", 0.6844, 0.3459, 0.9654], ["La", 0.2705, 0.6219, 0.8168], ["O", 0.5889, 0.2547, 0.7152], ["O", 0.2001, 0.1352, 0.7055], ["La", 0.1316, 0.7586, 0.7581], ["O", 0.3572, 0.7729, 0.78], ["Ti", 0.4703, 0.1888, 0.7471], ["N", 0.5399, 0.8705, 0.8382], ["La", 0.6868, 0.9212, 0.9429], ["N", 0.8387, 0.1216, 0.6673], ["O", 0.4489, 0.5124, 0.8589], ["O", 0.5495, 0.5198, 0.9679], ["N", 0.3017, 0.0111, 0.7436], ["O", 0.4434, 0.553, 0.8001], ["N", 0.522, 0.607, 0.6644], ["La", 0.3927, 0.9853, 0.858], ["O", 0.0602, 0.7536, 0.912], ["O", 0.9933, 0.5106, 0.6045], ["La", 0.6666, 0.7226, 0.8226], ["O", 0.8332, 0.1588, 0.9661], ["O", 0.1773, 0.8422, 0.6058], ["O", 0.8232, 0.1778, 0.8066], ["O", 0.1725, 0.769, 0.8405], ["O", 0.997, 0.0116, 0.6037], ["La", 0.8062, 0.3968, 0.7915], ["N", 0.8997, 0.4924, 0.7483], ["O", 0.6794, 0.8283, 0.7805], ["N", 0.15, 0.2013, 0.8043], ["O", 0.4937, 0.994, 0.6039], ["La", 0.0431, 0.5868, 0.8771], ["Ti", 0.0147, 0.1273, 0.6864], ["La", 0.8151, 0.8515, 0.7389], ["La", 0.2269, 0.3018, 0.8668], ["O", 0.0094, 0.8921, 0.7773], ["O", 0.1662, 0.3325, 0.965], ["O", 0.3027, 0.5008, 0.7201], ["La", 0.6251, 0.3991, 0.8704], ["Ti", 0.3209, 0.8199, 0.6298], ["La", 0.1943, 0.1483, 0.6338], ["La", 0.7866, 0.1067, 0.8583], ["Ti", 0.0311, 0.2873, 0.8085], ["La", 0.5453, 0.1747, 0.9327], ["La", 0.0061, 0.3648, 0.6418], ["La", 0.856, 0.5859, 0.9413], ["O", 0.2009, 0.6992, 0.7187], ["O", 0.83, 0.1636, 0.6067], ["O", 0.365, 0.1772, 0.6019], ["O", 0.2198, 0.5587, 0.9021], ["La", 0.4279, 0.3272, 0.805], ["N", 0.3419, 0.1749, 0.9605], ["N", 0.9982, 0.964, 0.6636], ["O", 0.4495, 0.3007, 0.6524], ["O", 0.3621, 0.6503, 0.9663], ["O", 0.416, 0.9082, 0.9012], ["O", 0.5883, 0.7045, 0.9169], ["O", 0.8525, 0.4579, 0.6662], ["La", 0.1379, 0.0254, 0.9338], ["O", 0.147, 0.8464, 0.9667], ["N", 0.0101, 0.5157, 0.961], ["O", 0.9771, 0.7815, 0.7196], ["La", 0.3926, 0.376, 0.6939], ["O", 0.1812, 0.3383, 0.6058], ["La", 0.7885, 0.5232, 0.7104], ["La", 0.7996, 0.936, 0.635], ["La", 0.4626, 0.6336, 0.7543], ["O", 0.6213, 0.1902, 0.857], ["O", 0.8686, 0.9328, 0.8441], ["La", 0.1435, 0.1244, 0.7529], ["O", 0.6467, 0.6107, 0.7317], ["O", 0.5861, 0.8615, 0.723], ["O", 0.3575, 0.6854, 0.6054], ["O", 0.6895, 0.5001, 0.8225], ["O", 0.6638, 0.3584, 0.6039], ["N", 0.1521, 0.3005, 0.6689], ["La", 0.5772, 0.1835, 0.6374], ["La", 0.9599, 0.6638, 0.6372], ["N", 0.5663, 0.2056, 0.781], ["La", 0.4599, 0.7116, 0.8827], ["La", 0.9827, 0.3135, 0.9314], ["O", 0.7821, 0.0923, 0.908]]}, "structure_after_r2scan": {"lattice_angstrom": [[9.228, 5.328, 0.0], [-9.228, 5.328, 0.0], [0.0, 0.0, 48.086]], "sites_fractional": [["Si", 0.9969, 0.5017, 0.5704], ["Si", 0.1634, 0.8344, 0.5709], ["Si", 0.9995, 0.0012, 0.5703], ["Si", 0.1656, 0.3325, 0.5719], ["Si", 0.3335, 0.6705, 0.5718], ["Si", 0.3369, 0.1654, 0.5695], ["Si", 0.4974, 0.4977, 0.5631], ["Si", 0.6667, 0.8312, 0.5642], ["Si", 0.499, 0.0021, 0.5715], ["Si", 0.6706, 0.3402, 0.571], ["Si", 0.8187, 0.673, 0.572], ["Si", 0.8305, 0.1671, 0.5724], ["C", 0.1669, 0.6684, 0.5578], ["C", 0.3317, 0.9976, 0.5567], ["C", 0.168, 0.1679, 0.5575], ["C", 0.3298, 0.5013, 0.5575], ["C", 0.5, 0.8351, 0.5574], ["C", 0.5012, 0.333, 0.556], ["C", 0.6602, 0.6646, 0.5535], ["C", 0.8327, 0.0015, 0.5571], ["C", 0.6662, 0.1692, 0.5581], ["C", 0.8324, 0.5075, 0.5575], ["C", 0.9956, 0.8331, 0.5578], ["C", 0.9986, 0.3329, 0.5582], ["Si", 0.1667, 0.6671, 0.5183], ["Si", 0.3327, 0.9992, 0.5179], ["Si", 0.1667, 0.1664, 0.5182], ["Si", 0.3317, 0.5, 0.5174], ["Si", 0.4997, 0.8339, 0.5174], ["Si", 0.5004, 0.3328, 0.5169], ["Si", 0.6662, 0.6661, 0.5153], ["Si", 0.8332, 0.0007, 0.5173], ["Si", 0.667, 0.1676, 0.5186], ["Si", 0.8337, 0.502, 0.5183], ["Si", 0.9997, 0.8326, 0.5184], ["Si", 0.9992, 0.3327, 0.5186], ["C", 0.1667, 0.5, 0.5046], ["C", 0.3333, 0.8333, 0.5046], ["C", 0.1667, 1.0, 0.5046], ["C", 0.3333, 0.3333, 0.5046], ["C", 0.5, 0.6667, 0.5046], ["C", 0.5, 0.1667, 0.5046], ["C", 0.6667, 0.5, 0.5046], ["C", 0.8333, 0.8333, 0.5046], ["C", 0.6667, 1.0, 0.5046], ["C", 0.8333, 0.3333, 0.5046], ["C", 0.0, 0.6667, 0.5046], ["C", 0.0, 0.1667, 0.5046], ["Si", 0.1667, 0.5, 0.4652], ["Si", 0.3333, 0.8333, 0.4652], ["Si", 0.1667, 1.0, 0.4652], ["Si", 0.3333, 0.3333, 0.4652], ["Si", 0.5, 0.6667, 0.4652], ["Si", 0.5, 0.1667, 0.4652], ["Si", 0.6667, 0.5, 0.4652], ["Si", 0.8333, 0.8333, 0.4652], ["Si", 0.6667, 1.0, 0.4652], ["Si", 0.8333, 0.3333, 0.4652], ["Si", 0.0, 0.6667, 0.4652], ["Si", 0.0, 0.1667, 0.4652], ["C", 0.1667, 0.6667, 0.4521], ["C", 0.3333, 0.0, 0.4521], ["C", 0.1667, 0.1667, 0.4521], ["C", 0.3333, 0.5, 0.4521], ["C", 0.5, 0.8333, 0.4521], ["C", 0.5, 0.3333, 0.4521], ["C", 0.6667, 0.6667, 0.4521], ["C", 0.8333, 0.0, 0.4521], ["C", 0.6667, 0.1667, 0.4521], ["C", 0.8333, 0.5, 0.4521], ["C", 0.0, 0.8333, 0.4521], ["C", 0.0, 0.3333, 0.4521], ["Si", 0.1667, 0.6667, 0.4128], ["Si", 0.3333, 0.0, 0.4128], ["Si", 0.1667, 0.1667, 0.4128], ["Si", 0.3333, 0.5, 0.4128], ["Si", 0.5, 0.8333, 0.4128], ["Si", 0.5, 0.3333, 0.4128], ["Si", 0.6667, 0.6667, 0.4128], ["Si", 0.8333, 0.0, 0.4128], ["Si", 0.6667, 0.1667, 0.4128], ["Si", 0.8333, 0.5, 0.4128], ["Si", 0.0, 0.8333, 0.4128], ["Si", 0.0, 0.3333, 0.4128], ["C", 1.0, 0.5, 0.3998], ["C", 0.1667, 0.8333, 0.3998], ["C", 0.0, 0.0, 0.3998], ["C", 0.1667, 0.3333, 0.3998], ["C", 0.3333, 0.6667, 0.3998], ["C", 0.3333, 0.1667, 0.3998], ["C", 0.5, 0.5, 0.3998], ["C", 0.6667, 0.8333, 0.3998], ["C", 0.5, 1.0, 0.3998], ["C", 0.6667, 0.3333, 0.3998], ["C", 0.8333, 0.6667, 0.3998], ["C", 0.8333, 0.1667, 0.3998], ["Si", 1.0, 0.5, 0.3605], ["Si", 0.1667, 0.8333, 0.3605], ["Si", 0.0, 0.0, 0.3605], ["Si", 0.1667, 0.3333, 0.3605], ["Si", 0.3333, 0.6667, 0.3605], ["Si", 0.3333, 0.1667, 0.3605], ["Si", 0.5, 0.5, 0.3605], ["Si", 0.6667, 0.8333, 0.3605], ["Si", 0.5, 1.0, 0.3605], ["Si", 0.6667, 0.3333, 0.3605], ["Si", 0.8333, 0.6667, 0.3605], ["Si", 0.8333, 0.1667, 0.3605], ["C", 0.1667, 0.6667, 0.3473], ["C", 0.3333, 0.0, 0.3473], ["C", 0.1667, 0.1667, 0.3473], ["C", 0.3333, 0.5, 0.3473], ["C", 0.5, 0.8333, 0.3473], ["C", 0.5, 0.3333, 0.3473], ["C", 0.6667, 0.6667, 0.3473], ["C", 0.8333, 0.0, 0.3473], ["C", 0.6667, 0.1667, 0.3473], ["C", 0.8333, 0.5, 0.3473], ["C", 0.0, 0.8333, 0.3473], ["C", 0.0, 0.3333, 0.3473], ["H", 0.1667, 0.6667, 0.3251], ["H", 0.3333, 0.0, 0.3251], ["H", 0.1667, 0.1667, 0.3251], ["H", 0.3333, 0.5, 0.3251], ["H", 0.5, 0.8333, 0.3251], ["H", 0.5, 0.3333, 0.3251], ["H", 0.6667, 0.6667, 0.3251], ["H", 0.8333, 0.0, 0.3251], ["H", 0.6667, 0.1667, 0.3251], ["H", 0.8333, 0.5, 0.3251], ["H", 0.0, 0.8333, 0.3251], ["H", 0.0, 0.3333, 0.3251], ["Si", 0.0067, 0.5027, 0.9958], ["Si", 0.1691, 0.8364, 1.0], ["Si", 0.9931, 0.9943, 0.9988], ["Si", 0.1653, 0.3301, 0.9987], ["Si", 0.3404, 0.659, 0.9993], ["Si", 0.3331, 0.1654, 0.9958], ["Si", 0.5069, 0.4978, 0.0001], ["Si", 0.6665, 0.8337, 0.0099], ["Si", 0.4997, 0.9966, 0.9968], ["Si", 0.6643, 0.3291, 0.9985], ["Si", 0.8371, 0.6666, 0.0081], ["Si", 0.8333, 0.1699, 0.9998], ["C", 0.1723, 0.6676, 0.0114], ["C", 0.3358, 0.0012, 0.012], ["C", 0.1628, 0.1613, 0.0113], ["C", 0.3362, 0.4938, 0.013], ["C", 0.499, 0.8307, 0.0137], ["C", 0.5004, 0.3301, 0.0126], ["C", 0.6694, 0.6671, 0.0147], ["C", 0.8337, 0.0016, 0.0137], ["C", 0.6655, 0.1648, 0.0124], ["C", 0.8349, 0.4979, 0.0119], ["C", 0.0014, 0.8344, 0.014], ["C", 0.0013, 0.3353, 0.0123], ["Si", 0.168, 0.6662, 0.0512], ["Si", 0.3349, 0.0013, 0.0511], ["Si", 0.1664, 0.1656, 0.051], ["Si", 0.3327, 0.4974, 0.0519], ["Si", 0.4987, 0.8336, 0.0531], ["Si", 0.4984, 0.3308, 0.0515], ["Si", 0.6661, 0.6657, 0.0545], ["Si", 0.8344, 0.002, 0.0534], ["Si", 0.6653, 0.1664, 0.0515], ["Si", 0.834, 0.4988, 0.0524], ["Si", 0.0016, 0.8345, 0.0533], ["Si", 0.0006, 0.3347, 0.0514], ["C", 0.1667, 0.5, 0.0653], ["C", 0.3333, 0.8333, 0.0653], ["C", 0.1667, 1.0, 0.0653], ["C", 0.3333, 0.3333, 0.0653], ["C", 0.5, 0.6667, 0.0653], ["C", 0.5, 0.1667, 0.0653], ["C", 0.6667, 0.5, 0.0653], ["C", 0.8333, 0.8333, 0.0653], ["C", 0.6667, 1.0, 0.0653], ["C", 0.8333, 0.3333, 0.0653], ["C", 0.0, 0.6667, 0.0653], ["C", 0.0, 0.1667, 0.0653], ["Si", 0.1667, 0.5, 0.1047], ["Si", 0.3333, 0.8333, 0.1047], ["Si", 0.1667, 1.0, 0.1047], ["Si", 0.3333, 0.3333, 0.1047], ["Si", 0.5, 0.6667, 0.1047], ["Si", 0.5, 0.1667, 0.1047], ["Si", 0.6667, 0.5, 0.1047], ["Si", 0.8333, 0.8333, 0.1047], ["Si", 0.6667, 1.0, 0.1047], ["Si", 0.8333, 0.3333, 0.1047], ["Si", 0.0, 0.6667, 0.1047], ["Si", 0.0, 0.1667, 0.1047], ["C", 0.1667, 0.6667, 0.1178], ["C", 0.3333, 0.0, 0.1178], ["C", 0.1667, 0.1667, 0.1178], ["C", 0.3333, 0.5, 0.1178], ["C", 0.5, 0.8333, 0.1178], ["C", 0.5, 0.3333, 0.1178], ["C", 0.6667, 0.6667, 0.1178], ["C", 0.8333, 0.0, 0.1178], ["C", 0.6667, 0.1667, 0.1178], ["C", 0.8333, 0.5, 0.1178], ["C", 0.0, 0.8333, 0.1178], ["C", 0.0, 0.3333, 0.1178], ["Si", 0.1667, 0.6667, 0.1571], ["Si", 0.3333, 0.0, 0.1571], ["Si", 0.1667, 0.1667, 0.1571], ["Si", 0.3333, 0.5, 0.1571], ["Si", 0.5, 0.8333, 0.1571], ["Si", 0.5, 0.3333, 0.1571], ["Si", 0.6667, 0.6667, 0.1571], ["Si", 0.8333, 0.0, 0.1571], ["Si", 0.6667, 0.1667, 0.1571], ["Si", 0.8333, 0.5, 0.1571], ["Si", 0.0, 0.8333, 0.1571], ["Si", 0.0, 0.3333, 0.1571], ["C", 1.0, 0.5, 0.1701], ["C", 0.1667, 0.8333, 0.1701], ["C", 0.0, 0.0, 0.1701], ["C", 0.1667, 0.3333, 0.1701], ["C", 0.3333, 0.6667, 0.1701], ["C", 0.3333, 0.1667, 0.1701], ["C", 0.5, 0.5, 0.1701], ["C", 0.6667, 0.8333, 0.1701], ["C", 0.5, 1.0, 0.1701], ["C", 0.6667, 0.3333, 0.1701], ["C", 0.8333, 0.6667, 0.1701], ["C", 0.8333, 0.1667, 0.1701], ["Si", 1.0, 0.5, 0.2094], ["Si", 0.1667, 0.8333, 0.2094], ["Si", 0.0, 0.0, 0.2094], ["Si", 0.1667, 0.3333, 0.2094], ["Si", 0.3333, 0.6667, 0.2094], ["Si", 0.3333, 0.1667, 0.2094], ["Si", 0.5, 0.5, 0.2094], ["Si", 0.6667, 0.8333, 0.2094], ["Si", 0.5, 1.0, 0.2094], ["Si", 0.6667, 0.3333, 0.2094], ["Si", 0.8333, 0.6667, 0.2094], ["Si", 0.8333, 0.1667, 0.2094], ["C", 0.1667, 0.6667, 0.2226], ["C", 0.3333, 0.0, 0.2226], ["C", 0.1667, 0.1667, 0.2226], ["C", 0.3333, 0.5, 0.2226], ["C", 0.5, 0.8333, 0.2226], ["C", 0.5, 0.3333, 0.2226], ["C", 0.6667, 0.6667, 0.2226], ["C", 0.8333, 0.0, 0.2226], ["C", 0.6667, 0.1667, 0.2226], ["C", 0.8333, 0.5, 0.2226], ["C", 0.0, 0.8333, 0.2226], ["C", 0.0, 0.3333, 0.2226], ["H", 0.1667, 0.6667, 0.2448], ["H", 0.3333, 0.0, 0.2448], ["H", 0.1667, 0.1667, 0.2448], ["H", 0.3333, 0.5, 0.2448], ["H", 0.5, 0.8333, 0.2448], ["H", 0.5, 0.3333, 0.2448], ["H", 0.6667, 0.6667, 0.2448], ["H", 0.8333, 0.0, 0.2448], ["H", 0.6667, 0.1667, 0.2448], ["H", 0.8333, 0.5, 0.2448], ["H", 0.0, 0.8333, 0.2448], ["H", 0.0, 0.3333, 0.2448], ["La", 0.3592, 0.7184, 0.6893], ["N", 0.1552, 0.6716, 0.6523], ["La", 0.6888, 0.1004, 0.7069], ["N", 0.8094, 0.4382, 0.903], ["O", 0.2937, 0.1306, 0.8456], ["O", 0.3586, 0.2905, 0.7562], ["La", 0.0466, 0.9413, 0.8244], ["O", 0.1228, 0.2073, 0.9104], ["N", 0.7639, 0.6932, 0.6051], ["O", 0.4349, 0.2685, 0.9046], ["La", 0.1582, 0.9027, 0.6931], ["La", 0.0422, 0.4041, 0.733], ["N", 0.0678, 0.4261, 0.784], ["N", 0.5018, 0.9731, 0.9622], ["La", 0.2513, 0.7396, 0.939], ["La", 0.4768, 0.534, 0.6255], ["N", 0.3815, 0.9473, 0.6605], ["O", 0.9523, 0.9608, 0.9656], ["N", 0.9116, 0.1185, 0.726], ["La", 0.3723, 0.4023, 0.9362], ["N", 0.0549, 0.3691, 0.8447], ["La", 0.558, 0.9585, 0.7864], ["O", 0.6751, 0.3361, 0.9648], ["La", 0.2453, 0.6066, 0.8171], ["O", 0.5426, 0.2436, 0.713], ["O", 0.1726, 0.1251, 0.7066], ["La", 0.1089, 0.7474, 0.758], ["O", 0.3329, 0.7511, 0.7792], ["Ti", 0.437, 0.1699, 0.7462], ["N", 0.5175, 0.851, 0.8388], ["La", 0.6854, 0.9129, 0.9438], ["N", 0.8178, 0.1086, 0.6686], ["O", 0.4413, 0.4929, 0.8625], ["O", 0.5527, 0.5237, 0.9677], ["N", 0.2687, 0.9913, 0.7439], ["O", 0.4136, 0.5258, 0.8029], ["N", 0.5083, 0.6399, 0.6626], ["La", 0.3728, 0.967, 0.8583], ["O", 0.053, 0.7493, 0.9118], ["O", 0.9898, 0.5012, 0.6038], ["La", 0.6435, 0.6968, 0.8222], ["O", 0.8327, 0.156, 0.9664], ["O", 0.1602, 0.834, 0.6053], ["O", 0.799, 0.1585, 0.8085], ["O", 0.1471, 0.7549, 0.8403], ["O", 0.9918, 0.0071, 0.6037], ["La", 0.7792, 0.3706, 0.7898], ["N", 0.8541, 0.4414, 0.745], ["O", 0.6499, 0.7948, 0.7794], ["N", 0.1209, 0.1778, 0.8069], ["O", 0.4913, 0.9906, 0.6049], ["La", 0.0301, 0.5775, 0.8772], ["Ti", 0.9949, 0.1163, 0.6872], ["La", 0.7777, 0.8313, 0.7359], ["La", 0.2095, 0.2883, 0.8658], ["O", 0.9875, 0.8708, 0.7797], ["O", 0.1643, 0.3335, 0.965], ["O", 0.2874, 0.5024, 0.7184], ["La", 0.6082, 0.3819, 0.8703], ["Ti", 0.2943, 0.8127, 0.6305], ["La", 0.1851, 0.1423, 0.6336], ["La", 0.755, 0.0705, 0.8575], ["Ti", 0.0091, 0.272, 0.8093], ["La", 0.5562, 0.1598, 0.9296], ["La", 0.9823, 0.3433, 0.6415], ["La", 0.8422, 0.5749, 0.9406], ["O", 0.1642, 0.6828, 0.7177], ["O", 0.8291, 0.1551, 0.6061], ["O", 0.3616, 0.1721, 0.6025], ["O", 0.2037, 0.5435, 0.9032], ["La", 0.4021, 0.2989, 0.8055], ["N", 0.3323, 0.1722, 0.9605], ["N", 0.9814, 0.9557, 0.6644], ["O", 0.4326, 0.3179, 0.652], ["O", 0.3674, 0.6531, 0.9664], ["O", 0.4008, 0.8923, 0.9017], ["O", 0.5959, 0.7093, 0.9164], ["O", 0.813, 0.4258, 0.6639], ["La", 0.1368, 0.0119, 0.9329], ["O", 0.1457, 0.8433, 0.9669], ["N", 0.0059, 0.5121, 0.9607], ["O", 0.9411, 0.7616, 0.7204], ["La", 0.3669, 0.3614, 0.6951], ["O", 0.1818, 0.3382, 0.6058], ["La", 0.7599, 0.5026, 0.709], ["La", 0.7872, 0.9232, 0.6361], ["La", 0.4323, 0.5964, 0.7562], ["O", 0.6016, 0.1689, 0.8616], ["O", 0.8388, 0.9007, 0.8459], ["La", 0.1077, 0.1002, 0.7543], ["O", 0.6092, 0.5871, 0.7284], ["O", 0.5665, 0.8664, 0.7246], ["O", 0.3516, 0.6816, 0.6056], ["O", 0.6606, 0.4719, 0.8217], ["O", 0.6732, 0.3554, 0.6043], ["N", 0.1313, 0.287, 0.6687], ["La", 0.556, 0.1879, 0.6385], ["La", 0.9255, 0.6309, 0.634], ["N", 0.5377, 0.1811, 0.7799], ["La", 0.4492, 0.6959, 0.8838], ["La", 0.9795, 0.3077, 0.9311], ["O", 0.7539, 0.0808, 0.9104]]}, "definitions": "The barrier for holes is the channel's valence edge less the insulator's, and that for electrons is the insulator's conduction edge less the channel's. By our own rule, the glass's valence edge passes over one filled level for every 20 anions, which in oxides usually puts it 0.2 to 0.7 eV under the highest, and with nitrogen can put it further. Its conduction edge passes over up to as many empty levels that are spread over fewer than ten atoms.", "run_times": ["r²SCAN and HSE06 on the channel's crystal (8 atoms): 8 s on 16 vCPUs (Intel Xeon).", "melt, quench and vibrations of the glass with PET-MAD, 6 runs (94 atoms): 1,612 to 3,004 s each on 4 vCPUs (AMD EPYC).", "r²SCAN relaxation of the glass in the DFT code, 6 runs (94 atoms): 431 to 1,083 s each on 16 vCPUs (Intel Xeon).", "levels of the glass in the DFT code, once with HSE06 and twice with dielectric-dependent PBE0, 6 runs (94 atoms): 451 to 724 s each on 16 vCPUs (Intel Xeon).", "melt and quench of the insulator on the channel with PET-MAD, 10 runs (270 atoms): 1,192 to 2,024 s each on 16 vCPUs (AMD EPYC).", "r²SCAN relaxation of the stack in the DFT code, 10 runs (366 atoms): 416 to 1,172 s each on 16 vCPUs (Intel Xeon)."]}